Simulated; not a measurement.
{"formula": "TiP3O9", "space_group": "Cc", "property": "spontaneous polarisation and its reversal", "method": {"name": "r²SCAN+U (U = 1.4 eV on Ti), with a search for a non-polar structure from which the Berry phase could be followed, at 0 K", "program": "The DFT code, with our own scripts for that search", "known_error": "The error of these figures isn't known, since our tests against measurement counted no such run."}, "notes": ["References were sought only in the crystal's primitive cell. An antipolar order that needs a larger cell wasn't tried, and could lie far lower, even below the crystal.", "The remaining notes are on the crystal's structure and ground state.", "r²SCAN+U can choose the wrong magnetic order, or give one to a crystal that really has none.", "A U can give moments to a compound with one d electron that really has none, as it does the metal SrVO₃, and VO₂, whose ions really pair."], "caution": "Some of these results are doubtful; see the notes after them.", "structure": {"cell": {"a": 13.373, "b": 19.452, "c": 9.581, "beta": 127.24}, "sites": [["Ti", "4a", 0, 0.0794, 0], ["Ti", "4a", 0.0022, 0.4113, 0.0009], ["Ti", "4a", 0.4799, 0.2551, 0.9629], ["P", "4a", 0.1298, 0.1974, 0.3011], ["P", "4a", 0.1307, 0.1368, 0.8105], ["P", "4a", 0.1486, 0.4723, 0.8403], ["P", "4a", 0.2232, 0.3571, 0.7055], ["P", "4a", 0.2536, 0.3112, 0.2551], ["P", "4a", 0.2638, 0.0224, 0.7731], ["P", "4a", 0.3416, 0.1361, 0.6464], ["P", "4a", 0.3492, 0.1975, 0.1489], ["P", "4a", 0.3612, 0.468, 0.6774], ["O", "4a", 0.0205, 0.219, 0.2947], ["O", "4a", 0.0349, 0.1062, 0.8243], ["O", "4a", 0.0536, 0.4626, 0.8734], ["O", "4a", 0.0856, 0.1696, 0.6413], ["O", "4a", 0.101, 0.165, 0.1395], ["O", "4a", 0.1254, 0.311, 0.5643], ["O", "4a", 0.1285, 0.4705, 0.2236], ["O", "4a", 0.133, 0.3337, 0.0888], ["O", "4a", 0.148, 0.0141, 0.1291], ["O", "4a", 0.1588, 0.4011, 0.7701], ["O", "4a", 0.2118, 0.1455, 0.4594], ["O", "4a", 0.2147, 0.1907, 0.9633], ["O", "4a", 0.2265, 0.2594, 0.3583], ["O", "4a", 0.2328, 0.08, 0.8589], ["O", "4a", 0.2562, 0.4101, 0.6121], ["O", "4a", 0.2836, 0.4767, 0.0248], ["O", "4a", 0.3208, 0.0615, 0.6903], ["O", "4a", 0.3322, 0.2688, 0.2119], ["O", "4a", 0.3395, 0.3254, 0.861], ["O", "4a", 0.3413, 0.3646, 0.3828], ["O", "4a", 0.3554, 0.1862, 0.7742], ["O", "4a", 0.3671, 0.0175, 0.4247], ["O", "4a", 0.37, 0.1416, 0.2698], ["O", "4a", 0.3949, 0.4971, 0.8446], ["O", "4a", 0.4456, 0.1337, 0.6301], ["O", "4a", 0.4479, 0.2091, 0.125], ["O", "4a", 0.4664, 0.4418, 0.6792]], "relaxed_in": "r²SCAN+U (U = 1.4 eV on Ti)", "starting_structure": "a measured one from the Crystallography Open Database"}, "values": {"spontaneous_polarisation_μC_per_cm2": null, "switching_barrier_upper_bound_meV_per_atom": null, "polar_well_depth_upper_bound_meV_per_atom": null, "ideal_switching_field_upper_bound_MV_per_cm": null}, "ground_state": {"method": "r²SCAN+U", "program": "dft", "energy_above_hull_meV_per_atom": 0, "magnetic_order": "ferromagnetic", "kind_of_order_is_decided_in_this_method": false}, "notes_on_the_results": {"notes": ["No polarisation or barrier is given. The reference is a non-polar structure halfway to the reversed crystal, but a point on the way to it couldn't be calculated. Each atom is taken straight to a nearby place of its kind in the reversed copy, so routes on which a group turns far, and most on which layers slide, aren't tried.", "Relaxed with its symmetry held, the reference has space group P-1, and came out 3.0 meV per atom above the crystal.", "With its own axes and origin, it has a = 9.564 Å, b = 10.795 Å, c = 11.829 Å, alpha = 113.51°, beta = 109.78° and gamma = 98.01°, with Ti at 1a (0, 0, 0), Ti at 1c (0, 0.5, 0), Ti at 2i (0.322, 0.3466, 0.6616), Ti at 2i (0.3287, 0.8447, 0.6687), P at 2i (0.0335, 0.8579, 0.4302), P at 2i (0.0602, 0.7548, 0.766), P at 2i (0.1057, 0.845, 0.2021), P at 2i (0.217, 0.4898, 0.4529), P at 2i (0.2504, 0.6078, 0.8922), P at 2i (0.3078, 0.4583, 0.2219), P at 2i (0.3725, 0.1829, 0.1041), P at 2i (0.4053, 0.084, 0.4396), P at 2i (0.4281, 0.2084, 0.8773), O at 1b (0, 0, 0.5), O at 1f (0.5, 0, 0.5), O at 2i (0.0093, 0.8556, 0.2895), O at 2i (0.0225, 0.8878, 0.0995), O at 2i (0.0362, 0.4072, 0.3508), O at 2i (0.0448, 0.1817, 0.1769), O at 2i (0.0892, 0.263, 0.5933), O at 2i (0.1294, 0.7031, 0.1524), O at 2i (0.1316, 0.5123, 0.9025), O at 2i (0.1408, 0.8349, 0.7164), O at 2i (0.1548, 0.4237, 0.1082), O at 2i (0.1873, 0.7312, 0.8763), O at 2i (0.1995, 0.8706, 0.5053), O at 2i (0.226, 0.6329, 0.5512), O at 2i (0.2364, 0.0557, 0.0482), O at 2i (0.2722, 0.9588, 0.2995), O at 2i (0.2868, 0.3999, 0.5087), O at 2i (0.2966, 0.5143, 0.3631), O at 2i (0.3065, 0.5393, 0.7873), O at 2i (0.3348, 0.1581, 0.5306), O at 2i (0.3465, 0.2794, 0.8037), O at 2i (0.3539, 0.3193, 0.2106), O at 2i (0.3635, 0.226, 0.9881), O at 2i (0.3918, 0.6997, 0.0394), O at 2i (0.4178, 0.0576, 0.7967), O at 2i (0.4447, 0.5666, 0.2449), O at 2i (0.4683, 0.8259, 0.8322) and O at 2i (0.4976, 0.8324, 0.5971).", "Another reference, in space group C2/c, lies 9.5 meV per atom above the crystal. It gives no polarisation, since a point on the way to it couldn't be calculated.", "The lowest reference did relax, but we give no depth for the polar well where a calculation on its route failed or is in doubt.", "With a U this crystal's electrons have several states, which weren't searched again in the reference. That could therefore lie lower, so its energy, the well's depth and the field aren't given as values. Where a reference slides back into the crystal, it is relaxed again from a symmetric filling of the orbitals, which can leave it tens of meV per atom too high.", "The remaining notes are on the crystal's structure and ground state.", "The magnetic order is undecided, since the lowest states are too close to rank with confidence.", "The gap depends on the order: in r²SCAN+U and on the same k-points, another state, with opposed spins and no net moment, has a gap that is 0.05 eV wider."]}, "run_times": {"this_property": ["r²SCAN+U relaxation, 5 runs (78 atoms, spin-polarised): from 2.2 min (12 k-points, 8 steps) to 4.5 min (12 k-points, 11 steps) on 16 vCPUs (AMD EPYC), summing to 17 min.", "r²SCAN+U single point, 2 runs (78 atoms, spin-polarised): 3.1 min (40 k-points) and 3.3 min (48 k-points) on 16 vCPUs (AMD EPYC).", "r²SCAN+U single point with band energies, 5 runs (78 atoms, spin-polarised): from 4.1 min (40 k-points, bands at 20 k-points) to 14 min (48 k-points, bands at 37 k-points) on 16 vCPUs (AMD EPYC), summing to 40 min.", "r²SCAN+U single point with Berry-phase polarisation, with its SCF unconverged, 9 runs (78 atoms, 3×3×3 k-mesh, spin-polarised): 13 to 37 min each on 16 vCPUs (AMD EPYC), summing to 3.0 h.", "r²SCAN+U single point with Berry-phase polarisation, 5 runs (78 atoms, 3×3×3 k-mesh, spin-polarised): 21 to 31 min each on 16 vCPUs (AMD EPYC), summing to 2.1 h.", "Together these used 98 vCPU-hours."]}}